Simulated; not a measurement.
{"formula": "Sr3FeSn2O9", "space_group": "P-3m1", "property": "magnetic ordering temperature, exchange couplings and magnons", "method": {"name": "r²SCAN linear response, with a classical Monte Carlo", "program": "The DFT code and UppASD 6.0.2"}, "notes": ["These values belong to the calculated collinear order, which may well not be the real one, and another order would have others.", "The spins are turned slightly, with all the electrons free to relax, and the energy is mapped on E = −Σ J e·e over pairs of unit vectors, so a positive J favours parallel spins.", "The response leaves out the U with which the crystal was relaxed.", "The Curie–Weiss temperature is much rougher than an ordering temperature, and can have the wrong sign where couplings compete.", "A coupling's neighbours are the number of such pairs that an atom of its first site has, on average.", "The values leave out spin–orbit coupling.", "The remaining notes are on the crystal's structure and ground state.", "r²SCAN+U can choose the wrong magnetic order, or give one to a crystal that really has none."], "caution": "Some of these results are doubtful; see the notes after them.", "values": {"curie_temperature_K": 269, "mean_field_temperature_K": 447, "curie_weiss_temperature_K": 447, "model_keeps_the_order": true, "magnon_bandwidth_meV": 89, "spin_wave_stiffness_meV_Å2": 189, "exchange_stiffness_pJ_per_m": 1.6, "mean_spins_with_what_they_induce_μB": {"Fe": 4.0}, "chief_couplings": [{"pair": "Fe–Fe", "distance_Å": 5.65, "neighbours": 6, "J_meV": 19.7}, {"pair": "Fe–Fe", "distance_Å": 8.95, "neighbours": 12, "J_meV": 0.34}, {"pair": "Fe–Fe", "distance_Å": 9.78, "neighbours": 6, "J_meV": -0.5}]}, "structure": {"cell": {"a": 5.646, "c": 6.941}, "sites": [["Sr", "1a", 0, 0, 0], ["Sr", "2d", "1/3", "2/3", 0.3413], ["Fe", "1b", 0, 0, 0.5], ["Sn", "2d", "1/3", "2/3", 0.8294], ["O", "3e", 0.5, 0, 0], ["O", "6i", 0.163, 0.837, 0.6599]], "relaxed_in": "r²SCAN+U (U = 2.5 eV on Fe)", "starting_structure": "a calculated one from the Alexandria database"}, "ground_state": {"method": "r²SCAN+U", "program": "dft", "energy_above_hull_meV_per_atom": 58, "magnetic_order": "ferromagnetic", "kind_of_order_is_decided_in_this_method": false}, "notes_on_the_results": {"notes": ["An oxide or a halide without a gap is often a false metal, whose couplings can be far from the real crystal's.", "In this calculation it is a metal.", "All of one atom's couplings add up to: Fe +116 meV. The model fades them out between 12 and 24 Å, and each sum is of the faded ones, though the chief couplings are given whole.", "In the model this order is stable against every small turn, so no spiral, canting or other order lies lower.", "The magnons are from linear spin-wave theory without anisotropy. Their stiffness is the geometric mean of three principal values that run from 43 to 400 meV Å². The higher magnons would be broadened by the electrons' spin flips.", "The response is on a k-mesh of 525 points, with a smearing of 0.1 eV.", "A metal's distant couplings converge slowly. In our test on 142 metals of up to 16 atoms, by the force theorem, a k-mesh 1.5 times as fine, with the couplings faded out by 36 Å, changed the mean-field temperature by a median 1%. It changed those stiffnesses and magnon speeds that we would give as values by a median 3%, and one in ten by over 14%, and it reversed the order's stability against small turns in 9 of the metals.", "The remaining notes are on the crystal's structure and ground state.", "The magnetic order is undecided, since the lowest states are too close to rank with confidence.", "The Fe ions lie on a symmetry axis and, by a rough count from the net moment, may have their d level partly filled, and no run started from a Jahn–Teller distortion that alternates from ion to ion. So r²SCAN+U could have missed a gap that needs such a distortion, or an order of the orbitals or charges.", "The ground state's Fermi level lies about 0.5 eV below a gap of about 1.6 eV, with 1 hole between them for every 15 atoms.", "The crystal comes out as a metal with its U, which suits insulators: a U favours moments, and an order of charges or orbitals that would open a gap can be missed."]}, "run_times": {"this_property": ["r²SCAN single point (15 atoms, 100 k-points, spin-polarised, light settings): 22 s on 4 vCPUs (AMD EPYC).", "r²SCAN single point with exchange couplings (15 atoms, 525 k-points, spin-polarised): 10 min on 4 vCPUs (Intel Xeon).", "UppASD, classical Heisenberg Monte Carlo temperature scan with the model's ground state and spin waves (1 spin and 153 couplings per cell, supercells of some thousands of spins): 2.4 min on 2 vCPUs (AMD EPYC).", "Together these used 48 vCPU-minutes."]}}